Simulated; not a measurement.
{"series": "Permittivity and gap: rock-salt MgO, as a (hkl) film clamped to the lattice of NbN", "what_changes": "the film's plane", "about": "These values are gathered from the members' own records, and the series may have further members that aren't given here. A pair of members is compared in the methods that have both. The methods disagree on it if two put it in opposite orders, each by more than any stated margin, and it's otherwise too close to tell if one is within that margin. Signs are counted likewise. A percentage is null where the mean size is within the margin. Agreement between methods doesn't show that they're right.", "quantities": [{"quantity": "1000 over the static permittivity normal to the film", "methods_and_checks": ["DFT in VASP at 0 K, in small ordered cells, from structures that the learned potential PET-MAD proposed. Each functional has its own relaxations. Of the checks against measurements that bear on such cells, r²SCAN+rVV10 passed 2 and missed 1, as the members' records say. Measured films of about Mg₁₃Be₃O₁₆ have a permittivity of 18 (Lee and others), nearly twice MgO's, which this method misses: r²SCAN+rVV10 gives about 9.6, against MgO's 9.5."], "members": [{"member": "(001)", "r²SCAN+rVV10": 148.1, "PBEsol": 133.4, "LDA": 145.7}, {"member": "(111)", "r²SCAN+rVV10": 81.0, "PBEsol": 79.8, "LDA": 83.3}], "agreement": {"margin": 1.0, "all methods": {"on_each_member's_sign": {"agree": 2, "disagree": 0}, "on_each_pair's_order": {"agree": 1, "disagree": 0}}, "PBEsol against r²SCAN+rVV10": {"on_each_member's_sign": {"agree": 2, "disagree": 0}, "on_each_pair's_order": {"agree": 1, "disagree": 0}, "mean_difference": -7.95, "mean_absolute_difference_as_percent_of_the_mean_size": 6.9, "mean_absolute_difference_in_changes_between_members_as_percent_of_their_mean_size": 20.1}, "LDA against r²SCAN+rVV10": {"on_each_member's_sign": {"agree": 2, "disagree": 0}, "on_each_pair's_order": {"agree": 1, "disagree": 0}, "mean_difference": -0.05, "mean_absolute_difference_as_percent_of_the_mean_size": 2.1, "mean_absolute_difference_in_changes_between_members_as_percent_of_their_mean_size": 7.0}}}, {"quantity": "1000 over the mean static permittivity", "methods_and_checks": ["DFT in VASP at 0 K, in small ordered cells, from structures that the learned potential PET-MAD proposed. Each functional has its own relaxations. Of the checks against measurements that bear on such cells, r²SCAN+rVV10 passed 2 and missed 1, as the members' records say. Measured films of about Mg₁₃Be₃O₁₆ have a permittivity of 18 (Lee and others), nearly twice MgO's, which this method misses: r²SCAN+rVV10 gives about 9.6, against MgO's 9.5."], "members": [{"member": "(001)", "r²SCAN+rVV10": 62.6, "PBEsol": 68.3, "LDA": 67.4}, {"member": "(111)", "r²SCAN+rVV10": 78.2, "PBEsol": 78.0, "LDA": 81.4}], "agreement": {"margin": 0.7, "all methods": {"on_each_member's_sign": {"agree": 2, "disagree": 0}, "on_each_pair's_order": {"agree": 1, "disagree": 0}}, "PBEsol against r²SCAN+rVV10": {"on_each_member's_sign": {"agree": 2, "disagree": 0}, "on_each_pair's_order": {"agree": 1, "disagree": 0}, "mean_difference": 2.75, "mean_absolute_difference_as_percent_of_the_mean_size": 4.2, "mean_absolute_difference_in_changes_between_members_as_percent_of_their_mean_size": 37.8}, "LDA against r²SCAN+rVV10": {"on_each_member's_sign": {"agree": 2, "disagree": 0}, "on_each_pair's_order": {"agree": 1, "disagree": 0}, "mean_difference": 4.0, "mean_absolute_difference_as_percent_of_the_mean_size": 5.7, "mean_absolute_difference_in_changes_between_members_as_percent_of_their_mean_size": 10.3}}}, {"quantity": "the permittivity between fields of ±1 MV/cm normal to the film", "methods_and_checks": ["DFT in VASP at 0 K, in small ordered cells, from structures that the learned potential PET-MAD proposed. Each functional has its own relaxations. For such cells it has no check against measurements."], "members": [{"member": "(001)", "r²SCAN+rVV10": 6.74, "PBEsol": 7.5, "LDA": 6.85}, {"member": "(111)", "r²SCAN+rVV10": 12.5, "PBEsol": 12.6, "LDA": 12.1}], "agreement": {"margin": 0.4, "all methods": {"on_each_member's_sign": {"agree": 2, "disagree": 0}, "on_each_pair's_order": {"agree": 1, "disagree": 0}}, "PBEsol against r²SCAN+rVV10": {"on_each_member's_sign": {"agree": 2, "disagree": 0}, "on_each_pair's_order": {"agree": 1, "disagree": 0}, "mean_difference": 0.43, "mean_absolute_difference_as_percent_of_the_mean_size": 4.5, "mean_absolute_difference_in_changes_between_members_as_percent_of_their_mean_size": 11.5}, "LDA against r²SCAN+rVV10": {"on_each_member's_sign": {"agree": 2, "disagree": 0}, "on_each_pair's_order": {"agree": 1, "disagree": 0}, "mean_difference": -0.145, "mean_absolute_difference_as_percent_of_the_mean_size": 2.7, "mean_absolute_difference_in_changes_between_members_as_percent_of_their_mean_size": 8.9}}}, {"quantity": "the gap, in eV", "methods_and_checks": ["DFT in VASP at 0 K, in small ordered cells, from structures that the learned potential PET-MAD proposed. Each functional has its own relaxations, but for the hybrids and any G₀W₀, which are on the r²SCAN+rVV10 structures. Of the checks against measurements that bear on such cells, HSE06 passed 1 and missed none, as the members' records say."], "members": [{"member": "(001)", "r²SCAN+rVV10": 4.91, "PBEsol": 4.05, "LDA": 4.3, "HSE06": 5.78, "dielectric-dependent hybrid": 7.1, "G₀W₀": 6.8}, {"member": "(111)", "r²SCAN+rVV10": 4.56, "PBEsol": 3.76, "LDA": 3.97, "HSE06": 5.44, "dielectric-dependent hybrid": 6.72}], "agreement": {"margin": 0.02, "all methods": {"on_each_member's_sign": {"agree": 2, "disagree": 0}, "on_each_pair's_order": {"agree": 1, "disagree": 0}}, "PBEsol against r²SCAN+rVV10": {"on_each_member's_sign": {"agree": 2, "disagree": 0}, "on_each_pair's_order": {"agree": 1, "disagree": 0}, "mean_difference": -0.83, "mean_absolute_difference_as_percent_of_the_mean_size": 17.5, "mean_absolute_difference_in_changes_between_members_as_percent_of_their_mean_size": 17.1}, "LDA against r²SCAN+rVV10": {"on_each_member's_sign": {"agree": 2, "disagree": 0}, "on_each_pair's_order": {"agree": 1, "disagree": 0}, "mean_difference": -0.6, "mean_absolute_difference_as_percent_of_the_mean_size": 12.7, "mean_absolute_difference_in_changes_between_members_as_percent_of_their_mean_size": 5.7}, "HSE06 against r²SCAN+rVV10": {"on_each_member's_sign": {"agree": 2, "disagree": 0}, "on_each_pair's_order": {"agree": 1, "disagree": 0}, "mean_difference": 0.875, "mean_absolute_difference_as_percent_of_the_mean_size": 18.5, "mean_absolute_difference_in_changes_between_members_as_percent_of_their_mean_size": 2.9}, "dielectric-dependent hybrid against r²SCAN+rVV10": {"on_each_member's_sign": {"agree": 2, "disagree": 0}, "on_each_pair's_order": {"agree": 1, "disagree": 0}, "mean_difference": 2.17, "mean_absolute_difference_as_percent_of_the_mean_size": 45.9, "mean_absolute_difference_in_changes_between_members_as_percent_of_their_mean_size": 8.6}}}]}